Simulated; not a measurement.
{"formula": "BaLaAuSe2S", "space_group": "Cmcm", "property": "Mössbauer parameters", "of": {"nucleus": "197Au"}, "method": {"name": "r²SCAN+rVV10", "program": "dft", "known_error": "Those of linear gold(I) were 11 to 38% too small, and those of square-planar gold(III) up to 1.9 mm/s off, most of all where the measured one is near zero."}, "notes": ["Spin–orbit coupling is left out, which can move the gradients at and beside Au. In our tests it moved some heavy elements' by next to nothing, and Bi's in Bi₂Se₃ by over half.", "The remaining notes are on the crystal's structure and ground state.", "The gap in r²SCAN+rVV10 is typically 20 to 30% too narrow, by our tests."], "values": {"sites": {"Au": {"isomer_shift_mm_per_s": null, "quadrupole_splitting_mm_per_s": -0.84, "Vzz_1e21_V_per_m2": -7.49, "asymmetry": 0.59, "Vzz_axis": "along c"}}}, "structure": {"cell": {"a": 4.298, "b": 13.997, "c": 10.786}, "sites": [["Ba", "4c", 0, 0.2602, 0.25], ["La", "4a", 0, 0, 0], ["Au", "4c", 0, 0.53, 0.25], ["Se", "8f", 0, 0.3543, 0.5596], ["S", "4c", 0, 0.9251, 0.25]], "relaxed_in": "r²SCAN+rVV10", "starting_structure": "a calculated one from the Open Quantum Materials Database"}, "ground_state": {"method": "r²SCAN+rVV10", "program": "dft", "energy_above_hull_meV_per_atom": 16, "magnetic_order": "none"}, "notes_on_the_results": {"notes": ["The parameters are for atoms at rest. Velocities are for the γ ray of 77.3 keV. The splitting has the sign of eQVzz, for the ground level's tabulated quadrupole moment Q of +547 mb (Stone, IAEA, INDC(NDS)-0833, 2021).", "At Au the isomer shift comes out as −1.26 mm/s.", "By Löwdin's projections in the DFT code, Au's d orbitals hold 9.71 electrons, and dxy + dx²−y² − (dxz + dyz)/2 − dz² is +0.02, with z along the axis of Vzz. These counts move charge from anions to cations, so they compare only between sites with like neighbours, and to about 0.03 electron. A positive imbalance makes Vzz more positive, but uneven p orbitals, which aren't counted, often outweigh it.", "The isomer shift is against a source in Pt, from the density at the nucleus by a straight line that is fitted to the measured shifts of 12 sites. It misses those by nearly a fifth of their range, so the shift isn't given as a value."]}, "run_times": {"this_property": ["r²SCAN+rVV10 single point with electric field gradients (12 atoms, 144 k-points): 16 s on 4 vCPUs (Intel Xeon).", "r²SCAN+rVV10 single point (12 atoms, 144 k-points): 37 s on 4 vCPUs (AMD EPYC).", "Together these used 3.5 vCPU-minutes."]}}